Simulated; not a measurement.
{"formula": "Sr2GdRuO6", "space_group": "I4/m", "property": "Mössbauer parameters", "of": {"nucleus": "99Ru"}, "method": {"name": "r²SCAN", "program": "dft", "known_error": "In our tests its isomer shifts missed 11 measured ones by 0.06 mm/s on average, of a range of 1.9."}, "notes": ["The parameters are for atoms at rest. Velocities are for the γ ray of 89.4 keV. The coupling is eQVzz, for the excited level's tabulated quadrupole moment Q of +231 mb (Stone, IAEA, INDC(NDS)-0833, 2021).", "The hyperfine field rests on the calculated magnetic order, leaves out its orbital and dipolar parts, which can be as large, and isn't given as a value. In our tests on two oxides, with parallel spins, it was 0.9 and 2.9 times the measured one.", "The isomer shift is against Ru metal, from the density at the nucleus by a straight line that is fitted to the measured shifts of 11 sites. Four of those are complex ions, which we calculated in salts of our own choice. We haven't compared this nucleus's calculated couplings with measured ones.", "Spin–orbit coupling is left out, which can move the gradients at and beside Gd. In our tests it moved some heavy elements' by next to nothing, and Bi's in Bi₂Se₃ by over half.", "The gradients are those of the magnetic state, whose order, uneven filling of the orbitals or slight distortion can give a site a gradient or an asymmetry that the structure's symmetry forbids.", "The gradient at Ru depends on how its open d shell is filled, which spin–orbit coupling, left out here, can change. In our tests on four salts of Fe with nearly degenerate d orbitals, the splittings were mostly 1.6 to 3 times too large.", "The remaining notes are on the crystal's structure and ground state.", "A real form can lie above another if it is made at high pressure or temperature. DFT can also misrank two forms, as r²SCAN puts rutile above anatase, and hcp Co above bcc.", "r²SCAN can choose the wrong magnetic order, or give one to a crystal that really has none."], "caution": "The crystal's structure or ground state is in some doubt; see the notes after the results.", "structure": {"cell": {"a": 5.773, "c": 8.365}, "sites": [["Sr", "4d", 0, 0.5, 0.25], ["Gd", "2a", 0, 0, 0], ["Ru", "2b", 0, 0, 0.5], ["O", "4e", 0, 0, 0.2665], ["O", "8h", 0.2095, 0.3278, 0]], "relaxed_in": "r²SCAN", "starting_structure": "a calculated one from the Materials Project"}, "values": {"sites": {"Ru": {"isomer_shift_mm_per_s": 0.09, "quadrupole_coupling_mm_per_s": 0.12, "Vzz_1e21_V_per_m2": 1.51, "asymmetry": 0, "Vzz_axis": "along c (towards a neighbouring O)", "contact_hyperfine_field_T": null}}}, "ground_state": {"method": "r²SCAN", "program": "dft", "energy_above_hull_meV_per_atom": 12, "magnetic_order": "antiferromagnetic"}, "notes_on_the_results": {"notes": ["At Ru the calculation gives a contact hyperfine field of size 50.0 T.", "By Löwdin's projections, Ru's d orbitals hold 5.92 electrons, and dxy + dx²−y² − (dxz + dyz)/2 − dz² is +0.03, with z along the axis of Vzz. These counts move charge from anions to cations, so they compare only between sites with like neighbours, and to about 0.03 electron. A positive imbalance makes Vzz more positive, but uneven p orbitals, which aren't counted, often outweigh it.", "The remaining notes are on the crystal's structure and ground state.", "The crystal lies 12 meV per atom above another structure of this formula, one from the Materials Project in space group P2_1/c.", "Without a U, the gap in r²SCAN of a compound with moments on an open d shell can be several times too narrow.", "The ground state leaves out spin–orbit coupling, which is strong on Ru, and can change or remove the moments, and with them the order and any gap."]}, "run_times": {"this_property": ["r²SCAN single point with electric field gradients (20 atoms, 150 k-points, spin-polarised): 35 s on 16 vCPUs (AMD EPYC).", "r²SCAN single point (20 atoms, 150 k-points, spin-polarised): 41 s on 16 vCPUs (AMD EPYC).", "Together these used 20 vCPU-minutes."]}}